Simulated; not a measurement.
{"formula": "Cd2GeSiAs4", "space_group": "I-4", "property": "spin–orbit splittings at the band edges", "method": {"name": "r²SCAN with spin–orbit coupling", "program": "dft", "known_error": "In our tests on 11 semiconductors with no atom heavier than tellurium, r²SCAN's split-off energies were typically 5% under the measured ones (in Carrier and Wei, arXiv:cond-mat/0403409), while its gaps are usually too narrow, and its spin splittings have had only one test against measurement (Sakano et al., arXiv:1205.3005)."}, "notes": ["The bands, and so the gap, were made self-consistent with spin–orbit coupling, with no atom moved.", "Coordinates of k are in the reciprocal axes of the conventional cell."], "caution": "The crystal's structure or ground state is in some doubt; see the notes after the results.", "structure": {"cell": {"a": 5.925, "c": 11.07}, "sites": [["Cd", "2a", 0, 0, 0], ["Cd", "2c", 0, 0.5, 0.25], ["Ge", "2b", 0, 0, 0.5], ["Si", "2d", 0, 0.5, 0.75], ["As", "8g", 0.2159, 0.2557, 0.6278]], "relaxed_in": "r²SCAN+rVV10", "starting_structure": "a calculated one from the Open Quantum Materials Database"}, "values": {"r²SCAN_gap_without_the_coupling_eV": 0.66, "r²SCAN_gap_with_the_coupling_eV": 0.62, "valence_top_at": "near k = (0.01, 0, 0)", "conduction_bottom_at": "Γ", "valence_split_off_energy_eV": 0.3, "valence_spin_splitting_meV": 7, "valence_spin_splitting_coefficient_α_eV_Å": 0.33, "conduction_spin_splitting_meV": 0, "conduction_spin_splitting_coefficient_α_eV_Å": "under 0.05"}, "ground_state": {"method": "r²SCAN+rVV10", "program": "dft", "energy_above_hull_meV_per_atom": 0, "magnetic_order": "none"}, "notes_on_the_results": {"notes": ["Without the coupling, the valence edge at Γ has three levels within 238 meV. With it, the second pair of levels there lies 184 meV lower than the first, and the third 439 meV lower. That fits one threefold level which the crystal field has split, with a split-off energy of 302 meV, though the levels' orbitals weren't examined.", "Without the coupling, the conduction edge isn't a threefold level that lies clear of the other bands, so it gets no split-off energy.", "Spins at the valence edge: the band's two branches lie 7.4 meV apart. The edge lies 0.011 Å⁻¹ from Γ, where time reversal makes them meet, and 1.9 meV higher than the band there. Near Γ they part by 2αk, with a linear coefficient α of 0.33 eV Å across [0 0 1] and next to nothing along it. The spins turn the opposite way to k as k goes round the point, in Dresselhaus's pattern. Their component along any one axis makes up at most 50% of their squared length, with each direction of k weighted by its splitting squared.", "Spins at the conduction edge: the band's two branches lie within 1 meV of each other. Near Γ they have no splitting that is linear in k, or one with a coefficient under 0.05 eV Å.", "The remaining notes are on the crystal's structure and ground state.", "At its size, the gap in r²SCAN+rVV10 is typically 20 to 40% too narrow, by our tests, and can be under half the real one."]}, "run_times": {"this_property": ["r²SCAN single point, 2 runs (8 atoms): 6 s (4×4×4 k-mesh) and 15 s (200 k-points) on 4 vCPUs (AMD EPYC).", "r²SCAN single point with band energies, 2 runs (8 atoms, 128 k-points): 9 s (bands at 3 k-points) and 27 s (bands at 97 k-points) on 4 vCPUs (AMD EPYC).", "r²SCAN+SOC single point with band energies (8 atoms, 75 k-points, with a search for the band edges): 83 s on 16 vCPUs (AMD EPYC).", "Together these used 26 vCPU-minutes."]}}